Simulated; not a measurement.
{"formula": "InGa3O6", "space_group": "Cm", "property": "self-trapping of a carrier as a small polaron", "of": {"carrier": "electron"}, "method": {"name": "r²SCAN supercell at one k-point, searched from several distortions in PBEsol, with the carrier's self-interaction avoided by taking its energy from an orbital of the distorted, neutral cell and its forces from a run with a twentieth of it", "program": "VASP 6.6.1, with our DFT code for the permittivities", "known_error": "In 34 cases in oxides and halides, of which only three were free holes, it agreed with measurement on whether a carrier traps itself."}, "notes": ["A starting distortion around a single atom was calculated for Ga and In, and for no other element.", "Only a few of the crystal's bonds and sites were distorted, so a trap elsewhere isn't ruled out.", "The remaining notes are on the crystal's structure and ground state.", "The gap of an oxide of Zn, Cd, In or tetravalent Sn in r²SCAN is often half the real one."], "caution": "Some of these results are doubtful; see the notes after them.", "values": {"trapping_energy_eV": 0.0}, "structure": {"cell": {"a": 11.506, "b": 3.174, "c": 6.763, "beta": 109.02}, "sites": [["In", "2a", 0, 0, 0], ["Ga", "2a", 0.2506, 0, 0.656], ["Ga", "2a", 0.4943, 0, 0.5226], ["Ga", "2a", 0.7876, 0, 0.2452], ["O", "2a", 0.3602, 0, 0.9164], ["O", "2a", 0.3065, 0, 0.4133], ["O", "2a", 0.6669, 0, 0.5822], ["O", "2a", 0.6329, 0, 0.074], ["O", "2a", 0.9572, 0, 0.291], ["O", "2a", 0.9924, 0, 0.6826]], "relaxed_in": "r²SCAN", "starting_structure": "a calculated one from the Alexandria database"}, "ground_state": {"method": "r²SCAN", "program": "our DFT code", "energy_above_hull_meV_per_atom": 96, "magnetic_order": "none"}, "notes_on_the_results": {"notes": ["The perfect crystal gains by a distortion that a defect or a carrier set off in another calculation, so it is probably unstable at 0 K, and these numbers are for the undistorted form.", "The supercell has 90 atoms, and its images lie 9.5 Å apart. In that cell, at one mean-value k-point, away from Γ, VASP relaxed five starting distortions with PBEsol, in which none bound the electron, and then the likeliest of them with r²SCAN. In r²SCAN, at that k-point, the undistorted cell's lowest empty orbital is 49% on O, 35% on Ga and 16% on In, counting only what lies within spheres about the atoms, which would miss much of it if it is s-like.", "No self-trapped electron was found. From the likeliest starting structure it spread too far to count as localised in both functionals, even when the forces that it exerts on the atoms were artificially increased. So the trapping energy is given as 0. A large polaron, wider than the cell, isn't ruled out.", "The remaining notes are on the crystal's structure and ground state.", "The crystal's relaxation moved far from the starting structure."]}, "run_times": {"this_property": ["Our DFT code, r²SCAN single point (10 atoms, 96 k-points): 8 s on 4 vCPUs (AMD EPYC).", "Our DFT code, r²SCAN DFPT Γ-point phonons, permittivity and Born charges with their ground state (10 atoms, 135 k-points, further k-points of its own for the field's response): 41 s on 16 vCPUs (AMD EPYC).", "pydefect, finite-size charge corrections: 4 s on 4 vCPUs (Intel Xeon)."]}}